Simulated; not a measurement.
{"formula": "Sr3ZnAl3", "space_group": "C2/m", "property": "Bader charges", "method": {"name": "r²SCAN, with Bader's analysis of the density", "program": "our DFT code", "known_error": "In our tests on over 100 crystals, our DFT code's and VASP's mean charges of an element differed by 0.01 e in the median, and by about 0.3 e at most, in perchlorates, where our DFT code's match a calculation with all the electrons."}, "notes": ["Sites are numbered by element in the order of the structure's list, and are given only where an element's atoms differ by 0.05 e or more.", "A Bader charge is not an oxidation state: in a salt it's usually smaller, and in an alloy it also counts how the atoms share the space.", "Our own script averages the atoms' charges, and gives any maximum of the density on a bond between two like atoms of a non-metal or metalloid to those atoms.", "Electrons between the atoms, as in an electride, count as an atom's unless the density has a maximum there."], "values": {"mean_charges_e": {"Sr": 1.27, "Zn": -1.37, "Al": -0.81}, "charges_of_unlike_sites_e": {"Al1": -0.14, "Al2": -1.23, "Al3": -1.07}, "mean_basin_volumes_Å3": {"Sr": 22.9, "Zn": 29.5, "Al": 35.6}}, "structure": {"cell": {"a": 12.407, "b": 4.281, "c": 16.179, "beta": 107.44}, "sites": [["Sr", "4i", 0.0039, 0, 0.3868], ["Sr", "4i", 0.1202, 0, 0.9229], ["Sr", "4i", 0.2398, 0, 0.2339], ["Zn", "4i", 0.2966, 0, 0.6235], ["Al", "4i", 0.2988, 0, 0.4642], ["Al", "4i", 0.41, 0, 0.9231], ["Al", "4i", 0.4701, 0, 0.7706]], "relaxed_in": "r²SCAN", "starting_structure": "a calculated one from the Alexandria database"}, "ground_state": {"method": "r²SCAN", "program": "our DFT code", "energy_above_hull_meV_per_atom": 43, "magnetic_order": "none"}, "run_times": {"this_property": ["Our DFT code, r²SCAN single point with Bader charges (14 atoms, 225 k-points): 16 s on 16 vCPUs (AMD EPYC)."]}}